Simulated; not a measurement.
{"subject": "Diffusion of one Na adatom on monolayer MoSe₂", "series": ["Adatoms on monolayer MoSe₂, in which the adatom changes", "Na adatoms on free-standing monolayers, in which the monolayer changes"], "substrate": "The cell has Mo₁₆Se₃₂ and one adatom, in 13.22 × 13.22 Å at 60°, and is 18.8 Å high. The sheet is free-standing, with no atom held, and its unstrained r²SCAN+rVV10 lattice constant is 3.304 Å. The clean slab was relaxed in each semilocal method, also from one random shake, which found nothing lower by over 0.02 eV.", "method": {"r²SCAN+rVV10": "Plane-wave PAW in the DFT code, with a cutoff of 450 eV (the middle of a smooth one), 2 × 2 k-points centred on Γ, Gaussian smearing of 0.01 eV extrapolated to zero, and a dipole correction. Spin is collinear, with a free moment. Each site and saddle is converged to 0.03 eV/Å on DFT's own forces, and each saddle's DFT curvature along its path is negative or nearly zero, unless a doubt says otherwise. Forces had an SCF tolerance of 1e-6 eV an atom, which is looser than the default. Each energy had the default, and the program's search for lower electronic states.", "rev-vdW-DF2": "Converged in the same way at its own lattice constant (-0.0%), with a cutoff of 420 eV. Its points began at r²SCAN+rVV10's, and it had no search of its own for other sites or paths.", "PBEsol": "Converged in the same way at its own lattice constant (-1.1%), with a cutoff of 420 eV. Its points began at r²SCAN+rVV10's, and it had no search of its own for other sites or paths.", "HSE06+D3(BJ)": "Single points on r²SCAN+rVV10's structures, at 420 eV, with the search for lower electronic states. D3 has its published weights, under which its coefficients can jump along a path, so the barriers are HSE06's without it. Only each route's highest saddle was repeated.", "search": "The learned potential PET-MAD-S v1.6.0, corrected to this case's 23 r²SCAN+rVV10 points, proposed the structures. From 7 unlike places it found 2 sites and traced 2 paths between sites. Exchange with the surface's atoms isn't covered. Every energy here is DFT's, but which sites a saddle joins, and the stability of each point in other directions, rest on that corrected potential.", "left_out": "The energies have no zero-point or thermal part, and no spin–orbit coupling. The cell is neutral, and the surface has no defects but those named."}, "known_errors": ["Against 87 measured barriers on flat faces, mostly of metals, r²SCAN+rVV10's median error is 26% (0.08 eV), more often too high than too low, which misses our mark of 20%. Between cases that share an adatom or a substrate and differ by over 0.1 eV, it has the right order in 169 of 186 pairs, with a mean error of 47% of the mean difference. The measurements have errors too, and those of different laboratories sometimes differ severalfold. Only 9 of them aren't on metals (Ge(001), Si(001), TiO2(110), graphene), and there the median error is 31% (0.09 eV), or 26% in PBEsol.", "Against 26 measured adsorption energies of metal atoms, nearly all on metals, r²SCAN+rVV10's median error is 26% (0.53 eV; always guessing the measured median gives 15%), and it binds too strongly in 21. That misses our mark of 10%.", "A harder search from other starts, begun on another potential, was made for 10 random cases of this sort. It changed 1 of 8 barriers by over 0.03 eV (+0.03 eV), and 1 more had a value in only one of the searches. Rearranged structures are only met by chance, and it met one over 0.1 eV below the usual search's lowest in none of those cases. In one its lowest site was 0.4 eV (15%) higher.", "In 5 random cases on sheets, a wider cell changed barriers by a mean of 0.01 eV (2% of their mean size) and at most 0.02 eV, and adsorption energies by a mean of 0.03 eV (1% of their mean size) and at most 0.08 eV. In 1 case the larger cell gave no barrier."], "meanings": "An adsorption energy is from the clean slab and the free atom, and is negative where the atom binds. A barrier for hopping is the highest saddle on the lowest route that was found from the adatom's lowest site to a copy of it, less that site's energy. A structure counts as rearranged, and not as a site, if an atom of the slab has left its place, or if the adatom lies over 2 Å below where it would touch the slab from above (by covalent radii).", "doubts": ["Some of these results are doubtful; see the notes after them."], "energies_eV": {"barrier for hopping, in the easiest direction": {"r²SCAN+rVV10": 0.108, "rev-vdW-DF2": 0.062, "PBEsol": 0.071, "HSE06": 0.118}, "adsorption energy": {"r²SCAN+rVV10": -1.126, "rev-vdW-DF2": -0.933, "PBEsol": -0.932, "HSE06+D3(BJ)": -1.311}}, "agreement_between_methods": ["The barrier for hopping spans 0.056 eV among these 4 methods, or 62% of their mean size.", "The adsorption energy spans 0.379 eV among these 4 methods, or 35% of their mean size.", "They agree on the sign of each energy that more than one of them gives."], "rates_per_second": {"about": "At 25, 100, 250 and 400 °C, for crossing one copy of that saddle from the site that its barrier counts from, by transition-state theory with no tunnelling or recrossing. Every method takes r²SCAN+rVV10's prefactors, which treat the adatom alone, on a held slab, as a quantum harmonic oscillator. The prefactors haven't been checked against measurements, and an error of 0.1 eV in a barrier changes a rate 49-fold at 25 °C and 5.6-fold at 400 °C.", "hopping, in the easiest direction": {"prefactor": "2.6e12, 2.6e12, 2.6e12, 2.6e12 (from vibrations of 3.2, 3.2 and 5.3 THz at the site, and 3.9 and 5.4 THz across the saddle)", "note": "The barrier is under 3 kT from 25 °C in rev-vdW-DF2 and PBEsol, and from 250 °C in r²SCAN+rVV10 and HSE06. The motion is then no longer by separate hops, and the rate is only a scale.", "r²SCAN+rVV10": "3.9e10, 9.0e10, 2.4e11, 4.0e11", "rev-vdW-DF2": "2.3e11, 3.8e11, 6.6e11, 8.9e11", "PBEsol": "1.6e11, 2.9e11, 5.4e11, 7.6e11", "HSE06": "2.6e10, 6.6e10, 1.9e11, 3.4e11", "fastest_over_slowest": "8.8, 5.7, 3.5, 2.6"}}, "routes_in_r²SCAN+rVV10": {"barrier for hopping, in the easiest direction": "Routes of this height span the whole plane. On the corrected potential one of them has 2 moves, of 1.9 and 1.8 Å, and advances by (3.3, 0.0) Å."}, "sites_and_saddles_in_r²SCAN+rVV10": {"lowest site": {"place": "the site above Mo", "nearest_neighbours_A": "2 Se at 2.84, 1 Se at 2.85, 1 Mo at 3.72", "height_over_the_clean_slab's_outermost_atom_A": 2.07, "most_displaced_atom_of_the_slab": "Se, by 0.03 Å", "adatom's_Bader_charge_e": 0.89, "adatom's_Hirshfeld_moment_muB": 0.02, "cell's_moment_muB": 1.0, "highest_filled_and_lowest_empty_level_at_the_sampled_k_points_from_the_vacuum_eV": {"HSE06+D3(BJ)": [-2.98, -2.57]}, "atoms_around_the_adatom_A": "Na 0.00 0.00 0.00; Se 0.00 -1.93 -2.08; Se 1.68 0.97 -2.08; Se -1.68 0.97 -2.08; Mo 0.00 0.00 -3.72; Se 3.31 -1.91 -2.06; Se -3.32 -1.91 -2.06; Se 0.00 3.83 -2.06"}, "saddle of the hop": {"energy_over_the_lowest_site_eV": 0.108, "place": "0.8 Å from a hexagon's centre", "nearest_neighbours_A": "2 Se at 2.78", "height_over_the_clean_slab's_outermost_atom_A": 2.18, "most_displaced_atom_of_the_slab": "Se, by 0.05 Å", "adatom's_Bader_charge_e": 0.89, "adatom's_Hirshfeld_moment_muB": 0.02, "cell's_moment_muB": 1.0, "highest_filled_and_lowest_empty_level_at_the_sampled_k_points_from_the_vacuum_eV": {"HSE06+D3(BJ)": [-2.87, -2.49]}, "adatom's_rough_share_of_the_motion_along_the_path": 0.98, "atoms_around_the_adatom_A": "Na 0.00 0.00 0.00; Se 0.75 1.51 -2.21; Se -0.94 -1.41 -2.21; Se 2.37 -1.37 -2.16; Se -2.58 1.48 -2.17; Mo -0.93 0.53 -3.84"}, "other site 1": {"energy_over_the_lowest_site_eV": 0.057, "place": "a hexagon's centre", "nearest_neighbours_A": "2 Se at 2.84, 1 Se at 2.90", "height_over_the_clean_slab's_outermost_atom_A": 2.09, "most_displaced_atom_of_the_slab": "Mo, by 0.03 Å", "adatom's_Bader_charge_e": 0.89, "adatom's_Hirshfeld_moment_muB": 0.0, "cell's_moment_muB": 1.0, "atoms_around_the_adatom_A": "Na 0.00 0.00 0.00; Se -1.61 -0.99 -2.12; Se 0.07 1.90 -2.11; Se 1.73 -0.99 -2.10; Mo -1.60 0.94 -3.75; Mo 0.08 -1.95 -3.75; Mo 1.74 0.93 -3.75"}}, "clean_surface": {"band_edges_on_a_Γ_centred_3x3_mesh_from_the_vacuum_eV": {"r²SCAN+rVV10": [-5.58, -4.01], "HSE06+D3(BJ)": [-5.72, -3.81]}, "the_same_at_the_k_points_of_the_adatom's_runs,_which_can_miss_the_edges": {"r²SCAN+rVV10": [-5.69, -3.86], "HSE06+D3(BJ)": [-5.86, -3.64]}}, "free_atom": {"moment_muB": {"r²SCAN+rVV10": 1.0, "rev-vdW-DF2": 1.0, "PBEsol": 1.0, "HSE06+D3(BJ)": 1.0}}, "notes_on_the_results": {"doubts": ["In r²SCAN+rVV10 the lowest site, saddle of the hop and other site 1 have partly filled or nearly touching levels, so the energy and moment there may depend on the cell and the k-mesh, and no polaron was sought.", "For the other site 1, the program warned in rev-vdW-DF2 that it couldn't confirm the electronic state as the lowest.", "For the other site 1, the program warned in PBEsol that it couldn't confirm the electronic state as the lowest."]}, "run_times": ["r²SCAN+rVV10 scan of a sheet's lattice constant in the DFT code (3 atoms): 17 s on 8 vCPUs (AMD EPYC).", "r²SCAN+rVV10 relaxation of a clean slab (48 atoms): 177 s on 16 vCPUs (AMD EPYC).", "search for sites and paths on the learned potential PET-MAD-S v1.6.0 (49 atoms): 98 s on 8 vCPUs (Intel Xeon).", "r²SCAN+rVV10 single points that steer the search in the DFT code, 4 runs (49 atoms): 11 to 13 s each on one H100.", "search for sites and paths on the learned potential PET-MAD-S v1.6.0, corrected to the DFT points so far, 2 runs (49 atoms): 100 to 152 s each on 8 vCPUs (AMD EPYC, Intel Xeon).", "r²SCAN+rVV10 points that settle a minimum, and its search for lower states, in the DFT code, 2 runs (49 atoms): 46 to 63 s each on one H100.", "r²SCAN+rVV10 points that settle a saddle, and its search for lower states, in the DFT code (49 atoms): 44 s on one H100.", "r²SCAN+rVV10 single point of a clean slab, with the search for lower states, in the DFT code (48 atoms): 176 s on 16 vCPUs (AMD EPYC).", "r²SCAN+rVV10 states of a free atom in the DFT code (1 atoms): 26 s on 8 vCPUs (AMD EPYC).", "r²SCAN+rVV10 single point of a clean slab, for its band edges, in the DFT code (48 atoms): 9 s on one H200.", "r²SCAN+rVV10 single points for the adatom's vibrations in the DFT code, 2 runs (49 atoms): 23 s each on one H100.", "rev-vdW-DF2 scan of a sheet's lattice constant in the DFT code (3 atoms): 22 s on 8 vCPUs (AMD EPYC).", "rev-vdW-DF2 relaxation of a clean slab, 2 runs (48 atoms): 13 to 74 s each on 16 vCPUs (AMD EPYC).", "rev-vdW-DF2 single point of a clean slab, with the search for lower states, in the DFT code (48 atoms): 49 s on 16 vCPUs (AMD EPYC).", "rev-vdW-DF2 states of a free atom in the DFT code (1 atoms): 87 s on 8 vCPUs (Intel Xeon).", "rev-vdW-DF2 points that settle a minimum, and its search for lower states, in the DFT code, 2 runs (49 atoms): 26 to 42 s each on one H100.", "rev-vdW-DF2 points that settle a saddle, and its search for lower states, in the DFT code (49 atoms): 66 s on one H100.", "PBEsol scan of a sheet's lattice constant in the DFT code (3 atoms): 14 s on 8 vCPUs (AMD EPYC).", "PBEsol relaxation of a clean slab, 2 runs (48 atoms): 9 to 67 s each on 16 vCPUs (AMD EPYC).", "PBEsol single point of a clean slab, with the search for lower states, in the DFT code (48 atoms): 39 s on 16 vCPUs (AMD EPYC).", "PBEsol states of a free atom in the DFT code (1 atoms): 9 s on 8 vCPUs (AMD EPYC).", "PBEsol points that settle a minimum, and its search for lower states, in the DFT code, 2 runs (49 atoms): 30 to 39 s each on one H100.", "PBEsol points that settle a saddle, and its search for lower states, in the DFT code (49 atoms): 34 s on one H100.", "HSE06+D3(BJ) single point of a clean slab, with the search for lower states, in the DFT code (48 atoms): 41 s on one H200.", "HSE06+D3(BJ) states of a free atom in the DFT code (1 atoms): 36 s on 8 vCPUs (AMD EPYC).", "HSE06+D3(BJ) single point of a clean slab, for its band edges, in the DFT code (48 atoms): 15 s on one H200.", "HSE06+D3(BJ) single points, with the search for lower states, in the DFT code (49 atoms): 115 s on one H100."]}